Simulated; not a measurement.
{"formula": "BaZnV2O7", "space_group": "P2_1/c", "property": "relaxed structure and formation energy", "method": {"name": "r²SCAN", "program": "dft", "known_error": "On oxides and halides in our tests, it missed measured formation enthalpies by 0.07 eV per atom and volumes by 1% on average. Its competing phases and elements may have used any of our builds. Put on one zero, their energies agreed within 0.13 meV per atom in nine of ten, but about one magnetic run in fifty ended in another state."}, "notes": ["The hull is built from a list of measured and predicted phases of these elements, in the same method. Most of those were relaxed by a learned potential and then loosely by DFT, which in a few left the potential's cell as it was.", "In our tests the cohesive energies of 22 transition metals missed by 0.4 eV per atom on average, and a compound carries its elements' errors in proportion.", "A label such as V1 counts that element's sites, in the structure's order.", "The formation energy is relative to bcc Ba, hcp Zn, bcc V and O₂ molecules.", "In our tests on thirteen oxides of pentavalent V, the gap in r²SCAN was from 13% narrower than the measured one to 30% wider, and more often wider."], "caution": "Some of these results are doubtful; see the notes after them.", "structure": {"cell": {"a": 5.561, "b": 15.182, "c": 8.762, "beta": 122.33}, "sites": [["Ba", "4e", 0.069, 0.2161, 0.353], ["Zn", "4e", 0.0728, 0.5494, 0.867], ["V", "4e", 0.4161, 0.0631, 0.2134], ["V", "4e", 0.4165, 0.6323, 0.6668], ["O", "4e", 0.2185, 0.1421, 0.7099], ["O", "4e", 0.2222, 0.5534, 0.1311], ["O", "4e", 0.2397, 0.053, 0.3216], ["O", "4e", 0.2694, 0.7156, 0.5234], ["O", "4e", 0.2976, 0.6369, 0.808], ["O", "4e", 0.312, 0.5268, 0.5581], ["O", "4e", 0.3495, 0.1616, 0.1201]], "relaxed_in": "r²SCAN", "before_relaxation": {"source": "a calculated one from the Materials Project", "space_group": "P2_1/c", "cell": {"a": 5.667, "b": 15.417, "c": 8.949, "beta": 122.39}, "sites": [["Ba", "4e", 0.0699, 0.2153, 0.3546], ["Zn", "4e", 0.0775, 0.5508, 0.8689], ["V", "4e", 0.4169, 0.062, 0.2127], ["V", "4e", 0.4186, 0.6338, 0.6669], ["O", "4e", 0.2153, 0.1434, 0.7103], ["O", "4e", 0.22, 0.5539, 0.1307], ["O", "4e", 0.2403, 0.052, 0.3208], ["O", "4e", 0.2681, 0.7169, 0.5224], ["O", "4e", 0.3012, 0.6382, 0.8088], ["O", "4e", 0.3144, 0.5284, 0.5588], ["O", "4e", 0.346, 0.1602, 0.1165]]}}, "values": {"formation_energy_eV_per_atom": -2.647, "energy_above_hull_meV_per_atom": 0, "cohesive_energy_eV_per_atom": 5.62, "band_gap_eV": 3.52, "gap_is_direct": true, "least_direct_gap_eV": 3.52, "density_g_per_cm3": 4.43, "volume_Å3_per_atom": 14.21, "magnetic_order": "none", "dimensions_of_bonding": 3, "is_polar": false, "nearest_neighbours_Å": {"V–O": 1.65, "Zn–O": 1.96, "Ba–O": 2.72}, "neighbours": {"Ba": "12 O at 2.72 to 3.48 Å", "Zn": "5 O at 1.96 to 2.27 Å [distorted ZnO₅ square pyramid]", "V1 and V2": "4 O at 1.65 to 1.79 Å [VO₄ tetrahedron, angles 106 to 115°]", "O1": "1 V at 1.72 Å, 1 Zn at 1.97 Å (V–O–Zn 129°) and 2 Ba at 2.83 and 2.99 Å", "O2": "1 V at 1.73 Å, 2 Zn at 2.00 and 2.27 Å and 1 Ba at 3.00 Å", "O3": "1 V at 1.70 Å, 1 Zn at 1.96 Å (V–O–Zn 132°) and 1 Ba at 2.72 Å", "O4": "1 V at 1.66 Å and 3 Ba (1 at 2.79, 1 at 2.82 and 1 at 3.39 Å)", "O5": "1 V at 1.69 Å, 1 Zn at 2.07 Å (V–O–Zn 133°) and 2 Ba at 2.84 and 3.39 Å", "O6": "2 V at 1.79 Å (113° apart)", "O7": "1 V at 1.65 Å and 2 Ba at 2.73 and 3.27 Å"}, "shortest_distances_of_other_pairs_Å": {"V–V": 3.0, "Zn–Zn": 3.22, "Zn–V": 3.23, "Ba–V": 3.48, "Ba–Zn": 3.89}, "lowest_mixture_of_other_formulas": [{"formula": "Ba2V2O7", "space_group": "P-1", "share_of_atoms": 0.5, "formation_energy_eV_per_atom": -3.049, "structure_is_from": "the Materials Project"}, {"formula": "Zn2V2O7", "space_group": "C2/c", "share_of_atoms": 0.5, "formation_energy_eV_per_atom": -2.244, "structure_is_from": "the Materials Project"}], "energy_above_that_mixture_meV_per_atom": 0}, "notes_on_the_results": {"notes": ["DFT reaches this structure both by itself and after a learned potential has taken the relaxation's first steps. No distortion of lower symmetry was looked for, except any that an order of spins or orbitals brings, so the crystal may be unstable against one.", "Through its 12 O, Ba shares faces with 4 Ba, edges with 2 Ba, 3 Zn and 5 V, and corners with 1 Zn and 2 V. Through its 5 O, Zn shares edges with 3 Ba and 1 Zn, and corners with 1 Ba and 5 V. Through its 4 O, V1 shares edges with 2 Ba, and corners with 1 Ba, 3 Zn and 1 V (V–O–V 113°). Through its 4 O, V2 shares edges with 3 Ba, and corners with 1 Ba, 2 Zn and 1 V (V–O–V 113°).", "Learned potentials relaxed some other structures of this formula and put them higher, and DFT didn't calculate them, so one may still be lower. The nearest is in space group Pnma, and is estimated to lie about 25 meV per atom higher.", "The relaxed crystal is itself among the listed phases, one from the Materials Project, and the Materials Project or the COD lists a sample in its space group.", "No moments survive from a start with parallel spins.", "The band gap is direct, at Γ. The conduction bands are as low at the zone-boundary point k = (0, 0.5, 0), to within 0.01 eV. Here k is in the reciprocal axes of the conventional cell."]}, "run_times": {"relaxation_and_ground_state": ["The learned potential PET-OMat, first guess at the structure, which DFT may not use (44 atoms): 12 s on 4 vCPUs (AMD EPYC).", "r²SCAN single point, 3 runs (44 atoms): from 16 s (72 k-points) to 21 s (18 k-points, spin-polarised) on 16 vCPUs (AMD EPYC), summing to 57 s.", "r²SCAN relaxation, 2 runs (44 atoms): 17 s (12 k-points, 6 steps) and 35 s (18 k-points, 11 steps) on 16 vCPUs (AMD EPYC).", "r²SCAN single point with band energies, 2 runs (44 atoms, 18 k-points): 15 s (bands at 10 k-points) and 32 s (bands at 55 k-points) on 16 vCPUs (AMD EPYC).", "Together these used 42 vCPU-minutes."]}}